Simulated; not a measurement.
{"subject": "Diffusion of one F adatom on bare Ge(100), with buckled dimers (p(2×2))", "series": ["Adatoms on bare Ge(100), with buckled dimers (p(2×2)), in which the adatom changes", "F adatoms on bare faces of compounds and semiconductors, in which the substrate changes"], "substrate": "The cell has Ge₅₆H₁₆ and one adatom, in 11.31 × 11.31 Å at 90°, and is 25.2 Å high. The slab was cut from the bulk crystal, with 7 atomic layers and an H-capped back. The lowest 2 layers and their H are held. Its lattice constants are r²SCAN+rVV10's. The p(2×2) buckling stands in for the real face's closely related c(4×2). The clean slab was relaxed in each semilocal method, also from one random shake, after which it distorted by up to 0.13 Å in PBEsol (which lowers the cell by 0.02 eV). Each method keeps its own lowest structure, and the others' began from r²SCAN+rVV10's.", "method": {"r²SCAN+rVV10": "Plane-wave PAW in the DFT code, with a cutoff of 570 eV (the middle of a smooth one), 2 × 2 k-points shifted off Γ, Gaussian smearing of 0.01 eV extrapolated to zero, and a dipole correction. Spin is collinear, with a free moment. Each site and saddle is converged to 0.03 eV/Å on DFT's own forces, and each saddle's DFT curvature along its path is negative or nearly zero, unless a doubt says otherwise. Forces had an SCF tolerance of 1e-6 eV an atom, which is looser than the default. Each energy had the default, and the program's search for lower electronic states.", "rev-vdW-DF2": "Converged in the same way in the same cell, with a cutoff of 510 eV. r²SCAN+rVV10's points didn't give its barriers, so it had a search of its own, from those paths.", "PBEsol": "Converged in the same way in the same cell, with a cutoff of 510 eV. r²SCAN+rVV10's points didn't give its barriers, so it had a search of its own, from those paths.", "HSE06+D3(BJ)": "Single points on r²SCAN+rVV10's structures, at 510 eV, with the search for lower electronic states. D3 has its published weights, under which its coefficients can jump along a path, so the barriers are HSE06's without it. Only each route's highest saddle was repeated.", "search": "The learned potential PET-MAD-S v1.6.0, corrected to this case's 322 r²SCAN+rVV10 points, proposed the structures. From 19 unlike places it found 30 sites and traced 240 paths between sites. Exchange with the surface's atoms isn't covered. Every energy here is DFT's, but which sites a saddle joins, and the stability of each point in other directions, rest on that corrected potential. One more round let routes stop at minima beneath the surface that lie above the lowest site, and gave no clearly lower route on the corrected potential.", "left_out": "The energies have no zero-point or thermal part, and no spin–orbit coupling. The cell is neutral, and the surface has no defects but those named."}, "known_errors": ["Against 87 measured barriers on flat faces, mostly of metals, r²SCAN+rVV10's median error is 26% (0.08 eV), more often too high than too low, which misses our mark of 20%. Between cases that share an adatom or a substrate and differ by over 0.1 eV, it has the right order in 169 of 186 pairs, with a mean error of 47% of the mean difference. The measurements have errors too, and those of different laboratories sometimes differ severalfold. Only 9 of them aren't on metals (Ge(001), Si(001), TiO2(110), graphene), and there the median error is 31% (0.09 eV), or 26% in PBEsol.", "Against 26 measured adsorption energies of metal atoms, nearly all on metals, r²SCAN+rVV10's median error is 26% (0.53 eV; always guessing the measured median gives 15%), and it binds too strongly in 21. That misses our mark of 10%.", "A harder search from other starts, begun on another potential, was made for 19 random cases of this sort (4 slower ones, on the less symmetric faces above all, had not ended, and may do worse). It changed 1 of 18 barriers by over 0.03 eV (+0.12 eV), and 3 more had a value in only one of the searches. Rearranged structures are only met by chance, and it met one over 0.1 eV below the usual search's lowest in 4 of those cases. In one its lowest site was 0.1 eV (3%) lower.", "Thicker or wider slabs of this sort weren't tried with an adatom."], "meanings": "An adsorption energy is from the clean slab and the free atom, and is negative where the atom binds. A barrier for hopping is the highest saddle on the lowest route that was found from the adatom's lowest site to a copy of it, less that site's energy. A structure counts as rearranged, and not as a site, if an atom of the slab has left its place, or if the adatom lies over 2 Å below where it would touch the slab from above (by covalent radii).", "doubts": ["Some of these results are doubtful; see the notes after them."], "energies_eV": {"barrier for hopping, in the easiest direction": {"r²SCAN+rVV10": 1.303, "rev-vdW-DF2": 1.021, "PBEsol": 1.085, "HSE06": 1.381}, "barrier for hopping, in any other direction": {"r²SCAN+rVV10": 1.474, "rev-vdW-DF2": 1.149, "HSE06": 1.629}, "adsorption energy": {"r²SCAN+rVV10": -4.517, "rev-vdW-DF2": -4.765, "PBEsol": -4.784, "HSE06+D3(BJ)": -4.294}}, "not_found": ["PBEsol has no barrier for hopping in any other direction, as its search was stopped before it had converged both the site and the saddle."], "agreement_between_methods": ["The barrier for hopping spans 0.360 eV among these 4 methods, or 30% of their mean size.", "The adsorption energy spans 0.490 eV among these 4 methods, or 11% of their mean size.", "They agree on the sign of each energy that more than one of them gives."], "rates_per_second": {"about": "At 25, 100, 250 and 400 °C, for crossing one copy of that saddle from the site that its barrier counts from, by transition-state theory with no tunnelling or recrossing. Every method takes r²SCAN+rVV10's prefactors, which treat the adatom alone, on a held slab, as a quantum harmonic oscillator. The prefactors haven't been checked against measurements, and an error of 0.1 eV in a barrier changes a rate 49-fold at 25 °C and 5.6-fold at 400 °C.", "hopping, in the easiest direction": {"prefactor": "6.2e12, 5.8e12, 5.5e12, 5.4e12 (from vibrations of 3.6, 3.6 and 17.2 THz at the site, and 3.8 and 11.1 THz across the saddle)", "r²SCAN+rVV10": "5.8e-10, 1.5e-5, 1.5e0, 9.4e2", "rev-vdW-DF2": "3.4e-5, 9.4e-2, 8.0e2, 1.2e5", "PBEsol": "2.8e-6, 1.3e-2, 1.9e2, 4.0e4", "HSE06": "2.8e-11, 1.3e-6, 2.7e-1, 2.5e2", "fastest_over_slowest": "1.2e6, 7.3e4, 2.9e3, 5.0e2"}, "hopping, in any other direction": {"prefactor": "6.2e12, 5.8e12, 5.5e12, 5.4e12 (assumed to be that for hopping in the easiest direction, so these rates may be tenfold off or more)", "r²SCAN+rVV10": "7.5e-13, 7.2e-8, 3.5e-2, 4.9e1", "rev-vdW-DF2": "2.3e-7, 1.8e-3, 4.7e1, 1.3e4", "HSE06": "1.8e-15, 5.8e-10, 1.1e-3, 3.4e0", "fastest_over_slowest": "1.3e8, 3.0e6, 4.2e4, 3.9e3"}}, "routes_in_r²SCAN+rVV10": {"barrier for hopping, in the easiest direction": "The route runs along the dimer rows. On the corrected potential the route has 4 moves, of 0.2, 4.0, 4.0 and 0.2 Å, and advances by (5.7, 5.6) Å. A move of under 0.3 Å is the surface's own rearrangement, such as a dimer's flip.", "barrier for hopping, in any other direction": "The route runs across the dimer rows. On the corrected potential the route has 11 moves, of 0.1, 3.4, 0.2, 0.1, 3.9, 2.6, 0.4, 0.5, 2.6, 0.1 and 0.1 Å, and advances by (5.7, -5.6) Å. A move of under 0.3 Å is the surface's own rearrangement, such as a dimer's flip."}, "sites_and_saddles_in_r²SCAN+rVV10": {"lowest site": {"nearest_neighbours_A": "1 Ge at 1.76", "height_over_the_clean_slab's_outermost_atom_A": 1.15, "most_displaced_atom_of_the_slab": "Ge, by 0.55 Å", "adatom's_Bader_charge_e": -0.73, "adatom's_Hirshfeld_moment_muB": 0.0, "cell's_moment_muB": 1.0, "highest_filled_and_lowest_empty_level_at_the_sampled_k_points_from_the_vacuum_eV": {"r²SCAN+rVV10": [-5.22, -4.79], "HSE06+D3(BJ)": [-5.32, -4.57]}, "atoms_around_the_adatom_A": "F 0.00 0.00 0.00; Ge -0.47 0.47 -1.63; Ge -1.32 -1.52 -2.81; Ge 1.52 1.32 -2.81; Ge -2.24 2.24 -1.58; Ge -3.46 -2.29 -1.96; Ge 2.29 3.46 -1.96"}, "saddle of the hop in the easiest direction": {"energy_over_the_lowest_site_eV": 1.303, "nearest_neighbours_A": "1 Ge at 1.89", "height_over_the_clean_slab's_outermost_atom_A": 1.14, "most_displaced_atom_of_the_slab": "Ge, by 1.50 Å, with its neighbours 1 F at 1.89, 1 Ge at 2.60, 1 Ge at 2.62 Å", "adatom's_Bader_charge_e": -0.77, "adatom's_Hirshfeld_moment_muB": 0.0, "adatom's_rough_share_of_the_motion_along_the_path": 0.66, "atoms_around_the_adatom_A": "F 0.00 0.00 0.00; Ge 0.88 1.56 -0.62; Ge -1.26 -1.10 -1.89; Ge -0.44 1.10 -2.80; Ge 0.36 -2.86 -1.14; Ge 2.82 0.27 -1.82; Ge 2.05 -1.85 -2.74"}, "saddle of the hop in another direction": {"energy_over_the_lowest_site_eV": 1.474, "nearest_neighbours_A": "1 Ge at 1.96, 1 Ge at 2.32", "height_over_the_clean_slab's_outermost_atom_A": 0.28, "most_displaced_atom_of_the_slab": "Ge, by 1.05 Å, with its neighbours 1 Ge at 2.52, 1 Ge at 2.58, 1 Ge at 2.59 Å", "adatom's_Bader_charge_e": -0.74, "adatom's_Hirshfeld_moment_muB": 0.0, "adatom's_rough_share_of_the_motion_along_the_path": 0.5, "atoms_around_the_adatom_A": "F 0.00 0.00 0.00; Ge -0.30 -1.08 -1.61; Ge 2.00 -0.62 -1.00; Ge 2.64 1.52 -1.97; Ge -0.88 -3.36 -1.21; Ge -1.78 0.10 -3.22; Ge -3.34 1.45 -1.88"}, "other site 1": {"energy_over_the_lowest_site_eV": 0.071, "nearest_neighbours_A": "1 Ge at 1.77", "height_over_the_clean_slab's_outermost_atom_A": 1.16, "most_displaced_atom_of_the_slab": "Ge, by 0.43 Å", "adatom's_Bader_charge_e": -0.73, "adatom's_Hirshfeld_moment_muB": 0.0, "atoms_around_the_adatom_A": "F 0.00 0.00 0.00; Ge -0.57 0.57 -1.57; Ge -1.49 -1.44 -2.76; Ge 1.44 1.49 -2.76; Ge -2.36 2.36 -1.06; Ge -3.19 -2.44 -1.13; Ge 2.44 3.19 -1.13"}, "other site 2": {"energy_over_the_lowest_site_eV": 0.074, "nearest_neighbours_A": "1 Ge at 1.76", "height_over_the_clean_slab's_outermost_atom_A": 1.16, "most_displaced_atom_of_the_slab": "Ge, by 1.01 Å, with its neighbours 2 Ge at 2.55, 1 Ge at 2.58 Å", "adatom's_Bader_charge_e": -0.73, "adatom's_Hirshfeld_moment_muB": 0.0, "atoms_around_the_adatom_A": "F 0.00 0.00 0.00; Ge 0.57 -0.57 -1.57; Ge 1.48 1.44 -2.76; Ge -1.44 -1.48 -2.76; Ge 2.35 -2.35 -1.06; Ge -2.44 -3.18 -1.14; Ge 3.18 2.44 -1.14"}, "other site 3": {"energy_over_the_lowest_site_eV": 0.21, "nearest_neighbours_A": "1 Ge at 1.76", "height_over_the_clean_slab's_outermost_atom_A": 1.14, "most_displaced_atom_of_the_slab": "Ge, by 0.95 Å, with its neighbours 1 Ge at 2.50, 1 Ge at 2.53, 1 Ge at 2.57 Å", "adatom's_Bader_charge_e": -0.73, "adatom's_Hirshfeld_moment_muB": 0.0, "atoms_around_the_adatom_A": "F 0.00 0.00 0.00; Ge 0.57 -0.65 -1.54; Ge 1.39 1.35 -2.80; Ge -1.46 -1.52 -2.74; Ge 2.40 -2.38 -1.05; Ge -2.52 -3.20 -1.15"}}, "in_the_other_searches": {"rev-vdW-DF2": {"lowest site": {"nearest_neighbours_A": "1 Ge at 1.80", "size_of_the_adatom's_moment_muB": 0.0}, "saddle of the easiest hop": {"nearest_neighbours_A": "2 Ge at 2.18", "size_of_the_adatom's_moment_muB": 0.0}}, "PBEsol": {"lowest site": {"nearest_neighbours_A": "1 Ge at 1.78", "size_of_the_adatom's_moment_muB": 0.0}, "saddle of the easiest hop": {"nearest_neighbours_A": "1 Ge at 2.15, 1 Ge at 2.16", "size_of_the_adatom's_moment_muB": 0.0}}}, "clean_surface": {"band_edges_on_a_Γ_centred_2x2_mesh_from_the_vacuum_eV": {"r²SCAN+rVV10": [-4.95, -4.65], "HSE06+D3(BJ)": [-5.05, -4.41]}, "the_same_at_the_k_points_of_the_adatom's_runs,_which_can_miss_the_edges": {"r²SCAN+rVV10": [-5.0, -4.58], "HSE06+D3(BJ)": [-5.1, -4.34]}}, "free_atom": {"moment_muB": {"r²SCAN+rVV10": 1.0, "rev-vdW-DF2": 1.0, "PBEsol": 1.0, "HSE06+D3(BJ)": 1.0}}, "notes_on_the_results": {"doubts": ["The search in r²SCAN+rVV10, rev-vdW-DF2 and PBEsol ended with a site or path that DFT hadn't converged and that might change a barrier.", "The search in r²SCAN+rVV10, rev-vdW-DF2 and PBEsol stopped at its limit of paths or time, with rival routes untraced, so a barrier may be too high, and the direction that is called the easiest is only the easiest that was found.", "The separate search in rev-vdW-DF2 and PBEsol gave a lower barrier for hopping in the easiest direction. Its saddle isn't quite r²SCAN+rVV10's, so the difference may be a missed path's, and not the functional's.", "The separate search in rev-vdW-DF2 gave a lower barrier for hopping in any other direction. Its saddle isn't quite r²SCAN+rVV10's, so the difference may be a missed path's, and not the functional's.", "At the saddle of the hop in the easiest direction an atom far from the adatom has moved by 0.9 Å, so its energy probably depends on the cell's size.", "At the other site 3 an atom far from the adatom has moved by 0.9 Å, so its energy probably depends on the cell's size.", "In r²SCAN+rVV10 the saddle of the hop in the easiest direction, saddle of the hop in another direction, other site 1, other site 2 and other site 3 have partly filled or nearly touching levels, so the energy and moment there may depend on the cell and the k-mesh, and no polaron was sought.", "In HSE06+D3(BJ) the saddle of the hop in the easiest direction and saddle of the hop in another direction have partly filled or nearly touching levels, so the energy and moment there may depend on the cell and the k-mesh, and no polaron was sought."]}, "run_times": ["r²SCAN+rVV10 relaxation of a clean slab (72 atoms): 146 s on 16 vCPUs (AMD EPYC).", "search for sites and paths on the learned potential PET-MAD-S v1.6.0 (73 atoms): 320 s on 8 vCPUs (AMD EPYC).", "r²SCAN+rVV10 single points that steer the search in the DFT code, 41 runs (73 atoms): 85 to 624 s each on 16 vCPUs (AMD EPYC, AMD EPYC 9755, Intel Xeon, Intel Xeon 6975P-C, Intel Xeon Platinum 8488C).", "search for sites and paths on the learned potential PET-MAD-S v1.6.0, corrected to the DFT points so far (73 atoms): 2,709 s on 8 vCPUs (AMD EPYC).", "search for sites and paths on the learned potential PET-MAD-S v1.6.0, corrected to the DFT points so far, 30 runs (73 atoms): 1,053 to 8,675 s each on 16 vCPUs (AMD EPYC, Intel Xeon).", "r²SCAN+rVV10 points that settle a minimum, and its search for lower states, in the DFT code, 3 runs (73 atoms): 578 to 1,258 s each on 16 vCPUs (AMD EPYC, Intel Xeon).", "r²SCAN+rVV10 points that settle a saddle, and its search for lower states, in the DFT code, 8 runs (73 atoms): 497 to 6,706 s each on 16 vCPUs (AMD EPYC, Intel Xeon).", "r²SCAN+rVV10 points that settle a saddle, and its search for lower states, in the DFT code, 15 runs (73 atoms): 37 to 108 s each on one H100.", "r²SCAN+rVV10 single points that steer the search in the DFT code, 24 runs (73 atoms): 9 to 31 s each on one H100.", "r²SCAN+rVV10 points that settle a minimum, and its search for lower states, in the DFT code, 2 runs (73 atoms): 47 to 73 s each on one H100.", "r²SCAN+rVV10 single point of a clean slab, with the search for lower states, in the DFT code (72 atoms): 189 s on 16 vCPUs (AMD EPYC).", "r²SCAN+rVV10 states of a free atom in the DFT code (1 atoms): 36 s on 8 vCPUs (AMD EPYC).", "r²SCAN+rVV10 single point of a clean slab, for its band edges, in the DFT code (72 atoms): 8 s on one H100.", "r²SCAN+rVV10 single points for the adatom's vibrations in the DFT code, 2 runs (73 atoms): 18 to 35 s each on one H100.", "rev-vdW-DF2 relaxation of a clean slab, 2 runs (72 atoms): 37 to 147 s each on 16 vCPUs (AMD EPYC).", "rev-vdW-DF2 single point of a clean slab, with the search for lower states, in the DFT code (72 atoms): 95 s on 16 vCPUs (AMD EPYC).", "rev-vdW-DF2 states of a free atom in the DFT code (1 atoms): 24 s on 8 vCPUs (AMD EPYC).", "rev-vdW-DF2 points that settle a minimum, and its search for lower states, in the DFT code, 5 runs (73 atoms): 27 to 52 s each on one H100.", "rev-vdW-DF2 points that settle a saddle, and its search for lower states, in the DFT code, 14 runs (73 atoms): 31 to 78 s each on one H100.", "rev-vdW-DF2 single points that steer the search in the DFT code, 70 runs (73 atoms): 11 to 25 s each on one H100.", "PBEsol relaxation of a clean slab, 2 runs (72 atoms): 24 to 127 s each on 16 vCPUs (AMD EPYC).", "PBEsol single point of a clean slab, with the search for lower states, in the DFT code (72 atoms): 81 s on 16 vCPUs (AMD EPYC).", "PBEsol states of a free atom in the DFT code (1 atoms): 11 s on 8 vCPUs (AMD EPYC).", "PBEsol points that settle a minimum, and its search for lower states, in the DFT code, 3 runs (73 atoms): 30 to 44 s each on one H100.", "PBEsol points that settle a saddle, and its search for lower states, in the DFT code, 17 runs (73 atoms): 29 to 113 s each on one H100.", "PBEsol single points that steer the search in the DFT code, 63 runs (73 atoms): 9 to 43 s each on one H100.", "HSE06+D3(BJ) single point of a clean slab, with the search for lower states, in the DFT code (72 atoms): 41 s on one H200.", "HSE06+D3(BJ) states of a free atom in the DFT code (1 atoms): 23 s on 8 vCPUs (AMD EPYC).", "HSE06+D3(BJ) single point of a clean slab, for its band edges, in the DFT code (72 atoms): 12 s on one H200.", "HSE06+D3(BJ) single points, with the search for lower states, in the DFT code (73 atoms): 104 s on one H100."]}